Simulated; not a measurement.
{"formula": "Tl3SbS3", "space_group": "R3m", "property": "lattice thermal conductivity", "of": {"temperature_K": 600}, "method": {"name": "the phonons' Boltzmann equation with three-phonon, four-phonon and isotope scattering, and wave-like tunnelling between branches, on forces from r²SCAN+rVV10", "program": "The DFT code, phono3py 4.13 and FourPhonon 1.3, with our own scripts for the force constants", "known_error": "In our tests near 300 K, some in PBEsol, crystals that were too anharmonic for this method or had imaginary modes came out at 0.3 to 4 times the measured value."}, "notes": ["The crystal is taken as perfectly ordered, and any mixing of its elements on one kind of site, as in a solid solution, would usually lower the conductivity, and greatly if their masses differ widely.", "Wavevectors q are in the reciprocal axes of the conventional cell. After ≡ comes the shortest equivalent one.", "The vibrations are calculated without spin–orbit coupling, which can shift them with such heavy atoms.", "The remaining notes are on the crystal's structure and ground state.", "The gap in r²SCAN+rVV10 is typically 20 to 30% too narrow, by our tests.", "With spin–orbit coupling a gap in r²SCAN+rVV10 is usually too narrow, so it needn't be nearer the real one than the gap without."], "caution": "Some of these results are doubtful; see the notes after them.", "values": {"conductivity_W_per_m_K": null}, "structure": {"cell": {"a": 9.525, "c": 7.39}, "sites": [["Tl", "9b", 0.128, 0.872, 0], ["Sb", "3a", 0, 0, 0.5694], ["S", "9b", 0.13, 0.87, 0.411]], "relaxed_in": "r²SCAN+rVV10", "starting_structure": "a calculated one from the Materials Project"}, "measured": ["The measured thermal conductivity of the lattice is 0.42 W/(m K), at 300 K (quoted by Skoug, thesis, 2011).", "Defects scatter too, so a real sample's value tends to lie below a perfect crystal's."], "ground_state": {"method": "r²SCAN+rVV10", "program": "dft", "energy_above_hull_meV_per_atom": 0, "magnetic_order": "none"}, "notes_on_the_results": {"notes": ["The conductivity isn't settled, since in displacements as large as thermal motion's at 600 K the cubic forces are 33.8% of the harmonic ones, and we trust force constants of the lattice at rest only up to 30%. The fitted force constants give no imaginary phonon.", "Its phonons' widths are on average 20.9% of their frequencies, counting none as over 100%, where we trust this perturbation theory only up to 8%. Without four-phonon scattering, whose calculated rates are unsure once they are so high, the mean width would be 13.7%. The solution itself came to 0.28 W/(m K), as a mean over directions. That and the figures below may be far off, and count as no values. In our tests, crystals that were too anharmonic mostly came out at 0.4 to 0.9 times their measured conductivities, but CuI at 4 times. The force constants were fitted to the forces in 178 randomly displaced supercells, with Born charges found by perturbation theory with r²SCAN.", "By direction, the solution came to 0.31 W/(m K) in the plane of a and b, and 0.22 along c.", "The heat capacity is 1.48 MJ/(m³ K). In displacements as large as classical thermal motion's, the cubic forces are 34% of the harmonic ones. The strongest bonds set that figure, which says little of a loosely held atom. Over all the modes, most of which carry little heat, the phonons' widths are on average 20.9% of their frequencies, and would be 13.7% without four-phonon scattering. Four-phonon collisions make 33% of the scattering of those that carry the heat.", "Half of the heat is carried by phonons below 19 cm⁻¹, and nine tenths below 58, in a spectrum that reaches 343 and whose widest gap runs from 204 to 287. Half is carried by free paths of over 3.8 nm, in modes that hold 0.71% of the heat capacity. Half is carried by phonons that are faster than 1.1 km/s, and half by those that live longer than 2.8 ps. These medians follow whichever modes still carry the heat, so more scattering can raise them.", "By frequency, in steps of 20 cm⁻¹ from zero, the shares of the heat are 52, 33, 6, 2, 1, 1 and 1%, with 4% above 140. By branch, counted from the lowest at each wavevector, the first 6 carry 20, 26, 31, 4, 3 and 2%, and the other 15 together 14%.", "These are the 8 modes with the largest shares of the heat on this mesh of 1,617 wavevectors, each with its number of equivalent wavevectors, its frequency, speed and lifetime, and their joint share: branch 3 at q = (1/7, 0, 0), ×6, 14 cm⁻¹, 2.3 km/s, 8.6 ps, 6.0%; branch 3 at q = (0, 0, 1/11), ×2, 9 cm⁻¹, 2.3 km/s, 22 ps, 3.5%; branch 2 at q = (1/7, 0, 0), ×6, 8 cm⁻¹, 1.3 km/s, 13 ps, 3.0%; branch 3 at q = (0, 1/7, 1/11), ×6, 16 cm⁻¹, 2.2 km/s, 5.6 ps, 3.0%; branch 1 at q = (1/7, 0, 0), ×6, 7 cm⁻¹, 1.2 km/s, 15 ps, 2.9%; branch 3 at q = (1/7, 0, 1/11), ×6, 16 cm⁻¹, 2.1 km/s, 6.1 ps, 2.9%; branch 1 at q = (1/7, 0, 1/11), ×6, 8 cm⁻¹, 1.1 km/s, 16 ps, 2.1%; branch 1 at q = (0, 1/7, 1/11), ×6, 8 cm⁻¹, 1.1 km/s, 15 ps, 1.9%. The modes nearest Γ also stand for the longer waves that the mesh misses, so their shares, and those of the lowest frequencies, depend on the mesh. The four-phonon rates are sampled at random, so the lifetime and share of a mode that is scattered mostly that way can be far off.", "It would be 23% higher without four-phonon scattering, the same with one isotope of each element, and the same by relaxation times. Tunnelling between modes gives 58% of it, or 0.16 W/(m K), which is left out of the shares of the heat above. Our own correction for the longest sound waves, which phono3py's mesh samples poorly, gives 5% of the conductivity. In grains of 100 nm, whose walls scatter every phonon, it is 0.27 W/(m K), or 96% as much. That includes 0.16 W/(m K) of tunnelling, which was calculated again with the walls' scattering added to the modes' widths. Of the heat in those grains, tunnelling aside, half is carried below 21 cm⁻¹ and nine tenths below 61, and the lowest three branches carry 75%. With tunnelling, the conductivity within such a grain is 0.30 W/(m K) along a, 0.30 along b and 0.21 along c. Tunnelling isn't calculated again for the mean values without four-phonon scattering and with one isotope of each element, but is held at 0.16 W/(m K).", "By the fitted force constants, the lowest optical mode at Γ is 34 cm⁻¹, moving the atoms mostly along c, with 89% of its kinetic energy on Tl; and the lowest mode of the waves that double the cell, at q = (0, 0, 3/2) ≡ (0, 1, 1/2), is 17 cm⁻¹, moving the atoms mostly perpendicular to c, with 99% of its kinetic energy on Tl. Under 40 cm⁻¹ the fit can be off by tens of cm⁻¹, and can hide a weak instability. A mode can be low because its atoms are heavy, so these shares needn't show which atom is held most loosely.", "At 600 K its phonons are strongly damped. Heat then also shifts their frequencies, which is left out, and can change the value by a third or more.", "A separate calculation of its harmonic spectrum, by frozen waves, found no imaginary mode at its own wavevectors."]}, "run_times": {"this_property": ["Drawing of randomly displaced supercells: 1 s on 4 vCPUs (AMD EPYC).", "r²SCAN+rVV10 single point, 148 runs: from 6 s (21 atoms, 18 k-points) to 15 s (35 atoms, 9 k-points) on 16 vCPUs (AMD EPYC), summing to 21 min.", "r²SCAN+rVV10 single point, 34 runs: from 6 s (21 atoms, 9 k-points) to 17 s (28 atoms, 2×2×2 k-mesh) on 4 vCPUs (AMD EPYC), summing to 7.3 min.", "r²SCAN DFPT permittivity and Born charges with their ground state (7 atoms, 100 k-points, further k-points of its own for the field's response): 13 s on 16 vCPUs (AMD EPYC).", "phono3py and FourPhonon, phonon Boltzmann transport with three-phonon scattering and randomly sampled four-phonon processes, after a fit of force constants to given forces (7 atoms, 1,617 three-phonon q-points): 3.4 min on 16 vCPUs (AMD EPYC).", "Together these used 7.2 vCPU-hours."]}}